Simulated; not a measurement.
{"fragment": "CHCC(O)CHCCC", "formula": "C7H2O", "face": "Ir(211)", "about": "Part of a network of reactions for the thermal atomic layer deposition of Ir on itself. The slab was cut from the crystal at rev-vdW-DF2's lattice (a = 3.859 Å), and is 8.5 Å thick, with its lowest 50% of atoms held. It has (111) terraces three atoms wide, between (100) steps. In rev-vdW-DF2's tests of this slab with Cl, CO and an adatom, a finer k-mesh than the energies' moved an energy of adsorption by up to 0.008 eV (0.4%), a wider cell (where the site was the same) by 0.009 eV (0.5%), and more held layers by 0.02 eV (1.2%), where the percentages are of those energies' mean size.", "method": "Plane-wave PAW DFT. rev-vdW-DF2 made the structures and vibrations, from starts that learned potentials proposed, and r²SCAN+rVV10, optB88-vdW and RPBE are single points on those structures. optB88-vdW is close kin to rev-vdW-DF2, so their agreement shows little, and RPBE has no dispersion, so it binds large fragments too weakly. A star marks what is adsorbed. Each fragment is alone in its cell on a clean face, where a film that grows is crowded and rough. Energies are electronic, with no zero-point energy unless they say so. The slab is Ir72, with its lowest 36 atoms held, in a cell of 1.09 nm² by 25 Å, with a dipole correction. Its k-mesh is 2×2 shifted for structures and 3×3 shifted for energies, which are extrapolated from a Gaussian smearing of 0.2 eV. Each energy had a search for lower electronic states. rev-vdW-DF2's also tested for a magnet, and the other methods have spin only where it found one. Free molecules and solids were relaxed in rev-vdW-DF2 too, in cells and meshes of their own, and each method has one cutoff for them and the slab. Atoms count as bonded within 1.22 times the sum of their covalent radii plus 0.1 Å, and hollows of different stacking aren't told apart. Wavenumbers are with the slab held still, so by the reduced mass the stretch of a bond to one of its atoms is too low, by up to about half where that atom is much the lighter.", "search": "The learned potential PET-MAD relaxed 112 starts, which were made by docking it at random sites. It then tried 96 changes to the lowest. Another learned potential relaxed 144 more starts. DFT relaxed 5 of the proposed structures.", "known_errors": ["Against 9 binding energies of H, O and small molecules on Ru, Rh and Ir, derived from measurements, the mean absolute error was 0.33 eV (29% of the mean size) in rev-vdW-DF2, 0.49 (43%) in r²SCAN+rVV10, 0.33 (29%) in optB88-vdW and 0.29 (25%) in RPBE. In rev-vdW-DF2, all of them were too strong. RPBE's error is mostly that of NH₃ and two alkanes, which it binds too weakly or not at all. In rev-vdW-DF2, 7 differences between them of over 0.2 eV (0.61 on average) were 25% off, and 100% had the right sign. So rev-vdW-DF2 missed our pass mark (0.2 eV and 25%, with differences under 50% off and 85% right in sign). Trends between faces are barely tested. No measured case had a halogen, a precursor or a large ligand, or was on Mo or a compound.", "A random 75 early fragments were searched again, about three times as hard and from another seed. In rev-vdW-DF2 that found a state over 0.1 eV lower (3% of a mean formation energy) in 6 of them, by at most 0.8 eV. The larger ones among them had had about 50 to 65 starts on PET-MAD, where later ones have 112."], "first_starts_that_became_something_else_on_PET-MAD": {"cyclo[C(O)CCHCCCCH]*": 3, "CHCC(O)CHCC* + C*": 2, "cyclo[C(CCH)(O)CCCCH]*": 1, "cyclo[C(CC)CHC(O)CCH]*": 1, "others": 1}, "formation_energy_eV": {"reaction": "7 CH4(g) + H2O(g) → CHCC(O)CHCCC* + 14 H2(g)", "rev-vdW-DF2": 8.48, "r²SCAN+rVV10": 9.35, "optB88-vdW": 8.64, "RPBE": 10.65, "range": "2.17 eV, 23% of their mean size (0.87 eV without RPBE)", "signs": "agree"}, "in_rev-vdW-DF2": {"bonded": "C to 3 Ir; C to 2 Ir (×3); C to 1 Ir", "bonds_to_the_slab_Å": {"C1–Ir(s)": [2.01, 2.03, 2.07], "C2–Ir(s)": [2.08, 2.24], "C3–Ir(s)": [2.09], "C8–Ir(s)": [2.05, 2.16], "C9–Ir(s)": [2.05, 2.21]}, "own_bonds_Å": {"C1–C2": 1.45, "C2–C3": 1.38, "C3–C4": 1.34, "C4–C6": 1.47, "C6–O7": 1.22, "C6–C8": 1.52, "C8–C9": 1.4}, "bader_charge_e": -0.95, "bader_charges_e": {"C1": -0.35, "C2": -0.13, "C3": -0.22, "C4": 0.06, "C6": 1.02, "O7": -1.07, "C8": -0.24, "C9": -0.21}, "work_function_eV": {"clean": 5.53, "with_it": 5.73}, "d_band_centre_of_the_bonded_atoms_when_clean_eV": -2.1, "largest_move_of_a_slab_atom_Å": 0.2, "wavenumbers_cm-1": "65 142 156 274 283 319 341 387 404 447 473 503 557 582 632 640 693 792 808 846 932 1059 1105 1128 1257 1311 1640 1713 3044 3109", "poses_and_their_eV_above_it_on_the_structures_mesh": [["C to 3 Ir; C to 2 Ir (×3); C to 1 Ir", 0.0], ["C to 2 Ir (×5); C to 1 Ir", 0.09], ["C to 3 Ir; C to 2 Ir (×4); C to 1 Ir", 0.15], ["C to 2 Ir (×4); C to 1 Ir", 0.18], ["C to 3 Ir; C to 2 Ir (×2); C to 1 Ir (×2)", 0.38]], "structure_Å": "C1 0.00 0.00 0.09; C2 -0.65 -0.95 0.97; C3 -1.64 -0.71 1.91; C4 -2.20 -0.35 3.07; H5 -1.65 -0.11 3.99; C6 -3.66 -0.30 3.02; O7 -4.43 -0.02 3.93; C8 -4.15 -0.68 1.63; C9 -5.39 -1.21 1.24; H10 -6.25 -1.34 1.91; Ir(s) -1.34 0.68 -1.33; Ir(s) 0.85 -1.10 -1.40; Ir(s) 1.16 1.52 -0.56; Ir(s) -0.58 -2.83 0.07; Ir(s) -2.75 -1.10 0.19; Ir(s) -4.91 0.59 0.07; Ir(s) -5.22 -1.99 -0.64"}, "run_times": ["a search for a fragment's poses with the learned potential PET-MAD (82 atoms): 1,207 s on 16 vCPUs (Intel Xeon).", "relaxations with a learned potential, and not DFT (82 atoms): 10 s on one shared H100.", "rev-vdW-DF2 relaxation of a slab, 6 runs (72 to 82 atoms): 37 to 303 s each on 16 vCPUs (AMD EPYC, Intel Xeon).", "rev-vdW-DF2 single point on a slab, with a search for lower electronic states, 4 runs (72 to 82 atoms): 23 to 358 s each on 16 vCPUs (AMD EPYC).", "r²SCAN+rVV10 single point on a slab, with a search for lower electronic states, 2 runs (72 to 82 atoms): 120 to 183 s each on 16 vCPUs (AMD EPYC).", "optB88-vdW single point on a slab, with a search for lower electronic states, 2 runs (72 to 82 atoms): 48 to 122 s each on 16 vCPUs (AMD EPYC, Intel Xeon).", "RPBE single point on a slab, with a search for lower electronic states, 2 runs (72 to 82 atoms): 37 to 47 s each on 16 vCPUs (AMD EPYC).", "rev-vdW-DF2 force constants of an adsorbate by finite differences in the DFT code, 2 runs (82 atoms): 508 to 1,968 s each on 16 vCPUs (AMD EPYC, Intel Xeon)."]}